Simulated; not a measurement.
{"formula": "ZnInCl5", "space_group": "C2/c", "property": "Bader charges", "method": {"name": "r²SCAN+rVV10, with Bader's analysis of the density", "program": "our DFT code", "known_error": "In our tests on over 100 crystals, our DFT code's and VASP's mean charges of an element differed by 0.01 e in the median, and by about 0.3 e at most, in perchlorates, where our DFT code's match a calculation with all the electrons."}, "notes": ["A Bader charge is not an oxidation state: in a salt it's usually smaller, and in an alloy it also counts how the atoms share the space.", "Our own script averages the atoms' charges, and gives any maximum of the density on a bond between two like atoms of a non-metal or metalloid to those atoms.", "The remaining notes are on the crystal's structure and ground state.", "The gap of a halide in r²SCAN+rVV10 is typically 25 to 35% too narrow, by our tests."], "structure": {"cell": {"a": 9.552, "b": 9.119, "c": 9.581, "beta": 118.86}, "sites": [["Zn", "4e", 0, 0.1324, 0.25], ["In", "4c", 0.25, 0.25, 0], ["Cl", "4e", 0, 0.6678, 0.25], ["Cl", "8f", 0.1131, 0.3047, 0.1596], ["Cl", "8f", 0.1783, 0.02, 0.474]], "relaxed_in": "r²SCAN+rVV10", "starting_structure": "a calculated one from the Alexandria database"}, "values": {"mean_charges_e": {"Zn": 1.2, "In": 1.77, "Cl": -0.59}, "mean_basin_volumes_Å3": {"Zn": 12.8, "In": 13.7, "Cl": 31.2}}, "ground_state": {"method": "r²SCAN+rVV10", "program": "our DFT code", "energy_above_hull_meV_per_atom": 69, "magnetic_order": "none"}, "run_times": {"this_property": ["Our DFT code, r²SCAN+rVV10 single point with Bader charges (14 atoms, 128 k-points): 13 s on 16 vCPUs (Intel Xeon)."]}}